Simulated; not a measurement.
{"formula": "BeS", "space_group": "F-43m", "property": "the gap, split-off energies, and Rashba and valley splittings of an insulator", "method": {"name": "a study of the band edges with spin–orbit coupling, starting from the crystal as relaxed in r²SCAN", "program": "dft", "settings": {"functional": "r2SCAN"}, "run_in": "r²SCAN with spin–orbit coupling", "as_run": ["The DFT code calculated the crystal again in r²SCAN with spin–orbit coupling, self-consistently and with no atom moved."], "in_general": "The DFT code finds the band edges self-consistently with spin–orbit coupling, on the ground state's structure. A Rashba or other linear coefficient is half the slope at which the spins' branches part, from where time reversal joins them. In r²SCAN, split-off energies lie typically 5% under the measurements in Carrier and Wei (arXiv:cond-mat/0403409). One giant Rashba splitting matches Sakano's photoemission (arXiv:1205.3005). The gaps are too narrow. The DFT code gives the levels and spins. Our own scripts take their differences and slopes, and take the crystal field out of a split-off energy by Hopfield's model."}, "notes": ["The DFT code calculated the crystal again in r²SCAN with spin–orbit coupling, self-consistently and with no atom moved."], "structure": {"cell": {"a": 4.869}, "sites": [["Be", "4a", 0, 0, 0], ["S", "4c", 0.25, 0.25, 0.25]], "relaxed_in": "r²SCAN", "starting_structure": "a measured one from the Crystallography Open Database"}, "values": {"band_gap_with_spin–orbit_coupling_in_r²SCAN_in_eV": 3.56, "split-off_energy_of_the_valence_edge_in_r²SCAN_in_eV": 0.093, "spin_splitting_at_the_valence_edge_in_r²SCAN_in_meV": 0, "linear_coefficient_of_the_valence_edge's_spin_splitting_in_r²SCAN_in_eV_Å": null, "share_of_Rashba's_pattern_in_the_valence_edge's_spins_in_r²SCAN_in_%": null, "share_of_the_valence_edge's_spins_on_one_axis_in_r²SCAN_in_%": null, "overall_share_of_the_valence_edge's_spins_on_one_axis_in_r²SCAN_in_%": null, "split-off_energy_of_the_conduction_edge_in_r²SCAN_in_eV": null, "spin_splitting_at_the_conduction_edge_in_r²SCAN_in_meV": 0, "linear_coefficient_of_the_conduction_edge's_spin_splitting_in_r²SCAN_in_eV_Å": 0.0, "share_of_Rashba's_pattern_in_the_conduction_edge's_spins_in_r²SCAN_in_%": 0, "share_of_the_conduction_edge's_spins_on_one_axis_in_r²SCAN_in_%": null, "overall_share_of_the_conduction_edge's_spins_on_one_axis_in_r²SCAN_in_%": null, "valley_splitting_of_the_valence_edge_in_r²SCAN_in_meV": 0}, "notes_on_the_results": {"notes": ["Band gap with the coupling: 3.56 eV, indirect, from Γ to X, against 3.59 eV without it.", "Without the coupling, the valence edge at Γ is a threefold level. With it, the edge there is fourfold, counting spins, and a twofold level lies 93 meV lower, which is the split-off energy.", "Without the coupling, the conduction edge isn't a threefold level that lies clear of the other bands, so it gets no split-off energy.", "Spins at the valence edge: the band's two branches lie within 1 meV of each other. At Γ the level is fourfold, or nearly, so no one linear coefficient describes it.", "Spins at the conduction edge: the band's two branches lie within 1 meV of each other. Near X they have no splitting that is linear in k, or one with a coefficient under 0.05 eV Å."]}, "run_times": {"this_calculation": ["r²SCAN+SOC single point with band energies (2 atoms, 7×7×7 k-mesh, with a search for the band edges over many further k-points): 6 s on 4 vCPUs (Intel Xeon)."]}}